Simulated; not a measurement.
{"formula": "Na2In2GeS6", "space_group": "Cc", "property": "relaxed structure and ground state", "method": {"name": "BLYP", "program": "dft", "in_general": "The crystal is relaxed with density functional theory in a plane-wave PAW code, using BLYP, a GGA functional, with spin. DFT starts from a learned potential's guess (PET-MAD or PET-OMat) where that lies near the starting structure, and from the starting structure too where the guess goes far. A few collinear magnetic orders are tried wherever a moment survives, and the relaxation keeps the starting symmetry unless such an order lowers it. All this is at 0 K, for perfectly ordered crystals, without zero-point energy, spin–orbit coupling, a Hubbard U or long-range dispersion forces."}, "structure": {"cell": {"a": 12.59, "b": 8.149, "c": 12.839, "beta": 108.64}, "sites": [["Na", "4a", 0, 0.076, 0], ["Na", "4a", 0.2223, 0.2892, 0.6755], ["In", "4a", 0.0416, 0.4158, 0.317], ["In", "4a", 0.3634, 0.0561, 0.0139], ["Ge", "4a", 0.2956, 0.2154, 0.258], ["S", "4a", 0.0232, 0.279, 0.4867], ["S", "4a", 0.2243, 0.0023, 0.8215], ["S", "4a", 0.2239, 0.227, 0.0735], ["S", "4a", 0.2487, 0.4499, 0.3311], ["S", "4a", 0.4216, 0.1977, 0.633], ["S", "4a", 0.4853, 0.2202, 0.3117]], "relaxed_in": "BLYP", "starting_structure": "a measured one from the Crystallography Open Database", "before_relaxation": {"space_group": "Cc", "cell": {"a": 12.165, "b": 7.821, "c": 12.236, "beta": 108.66}, "sites": [["Na", "4a", 0, 0.0716, 0], ["Na", "4a", 0.2191, 0.316, 0.6571], ["In", "4a", 0.0347, 0.4207, 0.3075], ["In", "4a", 0.3517, 0.0651, 0.0025], ["Ge", "4a", 0.2895, 0.2224, 0.2519], ["S", "4a", 0.0154, 0.2778, 0.4767], ["S", "4a", 0.2127, 0.0024, 0.807], ["S", "4a", 0.2176, 0.2513, 0.0634], ["S", "4a", 0.2451, 0.4546, 0.3344], ["S", "4a", 0.4148, 0.1922, 0.6213], ["S", "4a", 0.4804, 0.2276, 0.3013]]}}, "values": {"volume_Å3_per_atom": 28.37, "density_g_per_cm3": 2.88, "formation_energy_eV_per_atom": -0.807, "band_gap_eV": 1.91, "least_direct_gap_eV": 1.91, "magnetic_order": "none"}, "measured": ["Measured at an unlisted temperature: a = 12.165 Å, b = 7.821 Å, c = 12.236 Å and β = 108.66° (Yohannan and Vidyasagar, Journal of Solid State Chemistry, 2016; COD 1561503). The relaxed volume is 13.2% larger. In the measured cell, the relaxed fractional coordinates put every atom within 0.25 Å of its measured place."], "notes_on_the_results": {"notes": ["Relaxed Na₂In₂GeS₆: space group Cc, 22 atoms in the primitive cell, 28.37 Å³ per atom, 2.88 g/cm³", "Neighbours: Na1 has 5 S at 2.89 to 3.22 Å [distorted NaS₅ trigonal bipyramid]. Na2 has 4 S at 2.83 to 2.99 Å [NaS₄, with angles of 95 to 119°]. In1 and In2 have 4 S at 2.52 to 2.57 Å [InS₄ tetrahedron, angles 93 to 117°]. Ge has 4 S (1 at 2.25, 2 at 2.26 and 1 at 2.29 Å) [GeS₄ tetrahedron, angles 104 to 114°]. S1 and S5 have 2 In at 2.52 to 2.54 Å (100 to 104° apart) and 2 Na at 2.83 to 2.92 Å. S2, S3 and S6 have 1 Ge at 2.25 to 2.26 Å, 1 In at 2.54 to 2.57 Å (Ge–S–In 102 to 105°) and 1 Na at 2.89 to 2.99 Å. S4 has 1 Ge at 2.29 Å, 1 In at 2.57 Å and 2 Na at 2.86 and 3.22 Å. The shortest In–Ge distance is 3.73 Å, Na–Ge 3.75 Å and In–In 3.89 Å.", "DFT ends in this structure both from the starting structure and from a learned potential's guess.", "Formation energy: −0.807 eV per atom, from bcc Na (space group Im-3m), tetragonal In (space group I4/mmm), Ge (space group Fd-3m) and orthorhombic S₈ (space group Fddd).", "Magnetism: no moments survive from a start with parallel spins.", "Band gap (BLYP): 1.91 eV, direct, at Γ."]}, "run_times": {"this_calculation": ["The learned potential PET-MAD, first guess at the structure, which DFT may not use (22 atoms): 15 s on 4 vCPUs (AMD EPYC).", "BLYP single point, 2 runs (22 atoms, 24 k-points, spin-polarised): 33 to 34 s each on 4 vCPUs (AMD EPYC).", "BLYP single point (22 atoms, 75 k-points): 10 s on 16 vCPUs (AMD EPYC).", "BLYP relaxation (22 atoms, 24 k-points, 9 steps): 12 s on 16 vCPUs (AMD EPYC).", "BLYP relaxation (22 atoms, 15 k-points, 6 steps): 28 s on 4 vCPUs (AMD EPYC).", "BLYP single point with band energies (22 atoms, 18 k-points, bands at 50 k-points): 17 s on 16 vCPUs (AMD EPYC).", "BLYP single point with band energies (22 atoms, 18 k-points, bands at 5 k-points): 20 s on 4 vCPUs (AMD EPYC).", "Together these used 19 vCPU-minutes."]}}